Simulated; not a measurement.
{"formula": "La2SeS2", "space_group": "Cmc2_1", "property": "band gap", "method": {"name": "HSE06, without phonons or spin–orbit coupling, but for the values that name the coupling", "program": "dft", "known_error": "In our tests on 150 semiconductors to which it gave 1 to 4 eV, HSE06 missed the measured gap by 0.3 eV on average, and was up to about 1 eV too narrow in ionic ones."}, "notes": ["Coordinates of k are in the reciprocal axes of the conventional cell."], "caution": "The crystal's structure or ground state is in some doubt; see the notes after the results.", "values": {"band_gap_eV": 1.31, "gap_type": "indirect", "valence_top_at": "Γ", "conduction_bottom_at": "zone-boundary point k = (0, 1, 0)", "least_direct_gap_eV": 1.68, "least_direct_gap_at": "zone-boundary point k = (0, 1, 0)", "band_gap_with_spin_orbit_eV": 1.3}, "structure": {"cell": {"a": 4.078, "b": 16.61, "c": 7.632}, "sites": [["La", "4a", 0, 0.0428, 0], ["La", "4a", 0, 0.2925, 0.1053], ["Se", "4a", 0, 0.1339, 0.3633], ["S", "4a", 0, 0.3231, 0.4889], ["S", "4a", 0, 0.4637, 0.2082]], "relaxed_in": "r²SCAN+rVV10", "starting_structure": "a calculated one from the Alexandria database"}, "ground_state": {"method": "r²SCAN+rVV10", "program": "dft", "energy_above_hull_meV_per_atom": 84, "band_gap_eV": 0.91, "magnetic_order": "none"}, "notes_on_the_results": {"notes": ["The gap with spin–orbit coupling is HSE06's, less the 0.01 eV that the coupling takes from the gap in r²SCAN on this structure.", "The remaining notes are on the crystal's structure and ground state.", "The crystal lies 84 meV per atom above another structure of this formula, one from our own calculations in space group Pnma."]}, "run_times": {"this_property": ["HSE06 single point (10 atoms, 80 k-points): 15 s on 16 vCPUs (AMD EPYC).", "r²SCAN single point, 2 runs (10 atoms): 13 s (40 k-points) and 20 s (160 k-points) on 4 vCPUs (AMD EPYC).", "r²SCAN single point with band energies (10 atoms, 80 k-points, bands at 98 k-points): 16 s on 16 vCPUs (AMD EPYC).", "r²SCAN single point with band energies (10 atoms, 80 k-points, bands at 8 k-points): 14 s on 4 vCPUs (AMD EPYC).", "r²SCAN+SOC single point with band energies (10 atoms, 60 k-points, with a search for the band edges over many further k-points): 44 s on 16 vCPUs (Intel Xeon).", "Together these used 23 vCPU-minutes.", "Of these, the runs added for a study of the band edges with spin–orbit coupling (methods run: r²SCAN, r²SCAN+SOC) used 19 vCPU-minutes.", "A calculation may also rest on runs that weren't added for it."]}}